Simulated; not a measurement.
{"formula": "CaTi2WO8", "space_group": "C2/m", "property": "refractive index and optical absorption", "method": {"name": "r²SCAN by independent particles, moved to HSE06's gap, without excitons, local fields, phonons or spin–orbit coupling", "program": "dft", "known_error": "In our tests on 54 crystals with direct gaps over 1.2 eV, it missed the refractive index measured below the gap by 3% on average, while Abbe numbers were about a quarter too high, and absorption near the edge was often only half the measured."}, "notes": ["If p, d or f levels of W form a band edge, spin–orbit coupling mixes them, which can brighten a weak or forbidden transition, though not one that parity forbids, and can shrink the spread between polarisations.", "The onsets share the error of HSE06's gap. In our tests on 25 oxides of early transition metals to which it gave 2 to 4 eV, HSE06 missed the measured gap, mostly an edge of absorption, by 0.4 eV on average, and was usually too wide.", "Coordinates of k are in the reciprocal axes of the conventional cell.", "The remaining notes are on the crystal's structure and ground state.", "The gap in r²SCAN is typically 20 to 30% too narrow, by our tests."], "structure": {"cell": {"a": 7.043, "b": 6.386, "c": 6.456, "beta": 95.4}, "sites": [["Ca", "2a", 0, 0, 0], ["Ti", "4i", 0.4573, 0, 0.7697], ["W", "2c", 0, 0, 0.5], ["O", "4i", 0.2721, 0, 0.5326], ["O", "4i", 0.3259, 0, 0.9931], ["O", "8j", 0, 0.2099, 0.2873]], "relaxed_in": "r²SCAN", "starting_structure": "a calculated one from the Alexandria database"}, "values": {"refractive_index_at_long_wavelengths": 2.26, "electronic_permittivity": 5.1, "refractive_index_at_589_nm": 2.36, "refractive_index_at_589_nm_by_polarisation": {"at 25° from a": 2.29, "along b": 2.37, "at 30° from c": 2.41}, "birefringence_at_long_wavelengths": 0.11, "birefringence_at_589_nm": 0.118, "abbe_number": 17, "onset_of_direct_absorption_at_1_per_μm_eV": 3.72, "onset_above_band_gap_eV": 0.3, "onset_of_direct_absorption_at_10_per_μm_eV": 4.17, "direct_absorption_at_589_nm_per_μm": 0, "efficiency_of_an_ideal_solar_cell_0.5_μm_thick_by_direct_absorption_percent": 0.5}, "ground_state": {"method": "r²SCAN", "program": "dft", "energy_above_hull_meV_per_atom": 121, "magnetic_order": "none"}, "notes_on_the_results": {"notes": ["Every transition is moved up by 1.05 eV, which makes the least direct gap 3.64 eV, as in HSE06. The band gap in HSE06 is 3.42 eV, and without phonons nothing is absorbed between the two.", "The transition across r²SCAN's least direct gap, at a point near k = (0.02, 0, −0.33), is weak: its Kane energy 2|p|²/m is 0.08 eV, as a mean over polarisations. The first transition at that point whose mean Kane energy is 1 eV or more lies 2.77 eV higher.", "Some polarisation reaches 1 per μm at 3.66 eV, and at 4.00 eV all of them do, a spread of 0.34 eV. The first polarisation lies at 29° from c and the last along c, 30° apart.", "Up to 11 eV, the mean ε₂, smoothed by 0.1 eV, has 5 peaks, of which the lowest in energy and the most prominent are 7.2 at 4.8 eV, 7.5 at 5.4 eV, 6.7 at 6.2 eV and 4.0 at 9.8 eV."]}, "run_times": {"this_property": ["HSE06 single point with band energies (12 atoms, 75 k-points, bands at 7 k-points): 15 s on 16 vCPUs (AMD EPYC).", "r²SCAN single point with independent-particle optics (12 atoms, 108 k-points, 102 bands, k·p interpolation between the k-points): 66 s on 4 vCPUs (AMD EPYC).", "r²SCAN single point with independent-particle optics (12 atoms, 108 k-points, 1 k-point for the optics, 39 empty bands): 16 s on 4 vCPUs (AMD EPYC).", "Together these used 9.5 vCPU-minutes."]}}